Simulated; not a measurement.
{"formula": "Ba2CaCu3O6", "space_group": "P4/mmm", "property": "magnetocrystalline anisotropy and orbital moments", "method": {"name": "r²SCAN with spin–orbit coupling, by second variation with a local stand-in for r²SCAN's exchange–correlation kernel in the spins' response", "program": "dft", "known_error": "On 20 ferromagnetic metals in our tests, given their measured structures and orders, it had the measured easy direction for 15 and the anisotropy constant within a factor of two for 10, but another order can reverse its sign."}, "notes": ["These values belong to the calculated collinear order, which may well not be the real one, and another order would have others.", "The finest k-mesh has 1,176 points, with 194 empty bands and a smearing of 0.1 eV.", "The remaining notes are on the crystal's structure and ground state.", "r²SCAN+U can choose the wrong magnetic order, or give one to a crystal that really has none."], "caution": "The crystal's structure or ground state is in some doubt; see the notes after the results.", "values": {"anisotropy_constant_MJ_per_m3": null}, "structure": {"cell": {"a": 3.838, "c": 12.098}, "sites": [["Ba", "2g", 0, 0, 0.2951], ["Ca", "1a", 0, 0, 0], ["Cu", "1d", 0.5, 0.5, 0.5], ["Cu", "2h", 0.5, 0.5, 0.1297], ["O", "2h", 0.5, 0.5, 0.3537], ["O", "4i", 0, 0.5, 0.1279]], "relaxed_in": "r²SCAN+U (U = 3 eV on Cu)", "starting_structure": "a calculated one, made by putting other elements into a structure from the Materials Project or the Crystallography Open Database and relaxing it with the learned potential PET-OMat"}, "ground_state": {"method": "r²SCAN+U", "program": "dft", "energy_above_hull_meV_per_atom": 48, "magnetic_order": "antiferromagnetic", "kind_of_order_is_decided_in_this_method": false}, "notes_on_the_results": {"notes": ["None of the figures below is given as a value, since it is an oxide or a halide that comes out as a metal, which is often false and then spoils the anisotropy.", "Spin–orbit coupling is added to the collinear state by second variation. In r²SCAN the spin moments within atomic spheres are Cu1 ±0.23, Cu2 ±0.26, O1 ±0.12 μB. This calculation leaves out the U, so its moments and gap differ from the ground state's.", "The easy axis comes out as c. Spins at right angles to it, along a, cost 0.139 meV per magnetic atom more, so K = 0.250 MJ/m³, to within about 0.016 from the k-points and their smearing.", "Orbital moments within atomic spheres, in second variation, with the spins along c and then along a, and positive where parallel to the atom's spin: Cu1 0.051 and 0.037; Cu2 0.035 and 0.011; O1 0.017 and −0.001 μB.", "In the calculated order, spins are opposed in all of the Cu2–Cu2 pairs at 3.14 Å and in all at 3.84 Å. An element's sites are numbered as they come in the structure. The real crystal's pattern can be another.", "The remaining notes are on the crystal's structure and ground state.", "The magnetic order is undecided, since the lowest states are too close to rank with confidence.", "The ground state's Fermi level lies about 0.4 eV below a gap of about 0.6 eV, with 2 holes between them for every 24 atoms.", "The crystal comes out as a metal with its U, which suits insulators: a U favours moments, and an order of charges or orbitals that would open a gap can be missed."]}, "run_times": {"this_property": ["r²SCAN single point with force-theorem magnetic anisotropy, 4 runs (24 atoms, 147 k-points, spin-polarised): from 68 s to 3.8 min (1,176-point k-mesh for the non-self-consistent bands) on 16 vCPUs (AMD EPYC), summing to 9.9 min.", "pymatgen, Ewald sums of magnetic dipoles: 1 s on 4 vCPUs (AMD EPYC).", "Together these used 2.6 vCPU-hours."]}}